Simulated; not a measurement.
{"formula": "SrEuH2I2", "space_group": "P4mm", "property": "refractive index and optical absorption", "method": {"name": "r²SCAN+rVV10 by independent particles, moved to HSE06's gap, without excitons, local fields, phonons or spin–orbit coupling", "program": "dft", "known_error": "We have no test on magnets, and in our tests on 54 other crystals with direct gaps over 1.2 eV, it missed the refractive index measured below the gap by 3% on average."}, "notes": ["The onsets share the error of HSE06's gap. In our tests on three rock-salt chalcogenides of divalent europium, HSE06's gap was 1 to 1.5 eV narrower than the measured one, and we have no test on its other compounds.", "The remaining notes are on the crystal's structure and ground state.", "r²SCAN can make the volume of a compound of divalent Eu 5% too small.", "r²SCAN puts europium's filled 4f states too high, so the real gap may be much wider than r²SCAN's.", "With spin–orbit coupling a gap in r²SCAN+rVV10 is usually too narrow, so it needn't be nearer the real one than the gap without.", "r²SCAN+rVV10 can choose the wrong magnetic order, or give one to a crystal that really has none."], "caution": "Some of these results are doubtful; see the notes after them.", "values": {"refractive_index_at_long_wavelengths": 2.0, "electronic_permittivity": 4.01, "refractive_index_at_589_nm": 2.07, "refractive_index_at_589_nm_by_polarisation": {"across c": 2.07, "along c": 2.06}, "birefringence_at_long_wavelengths": 0.019, "birefringence_at_589_nm": 0.019, "abbe_number": 18, "onset_of_direct_absorption_at_1_per_μm_eV": 3.15, "onset_above_band_gap_eV": 0.39, "onset_of_direct_absorption_at_10_per_μm_eV": 3.37, "direct_absorption_at_589_nm_per_μm": 0, "efficiency_of_an_ideal_solar_cell_0.5_μm_thick_by_direct_absorption_percent": 3.1}, "structure": {"cell": {"a": 4.253, "c": 8.378}, "sites": [["Sr", "1a", 0, 0, 0], ["Eu", "1b", 0.5, 0.5, 0.3061], ["H", "2c", 0.5, 0, 0.1563], ["I", "1a", 0, 0, 0.4805], ["I", "1b", 0.5, 0.5, 0.8199]], "relaxed_in": "r²SCAN+rVV10", "starting_structure": "a calculated one from the Open Quantum Materials Database"}, "ground_state": {"method": "r²SCAN+rVV10", "program": "dft", "energy_above_hull_meV_per_atom": 3, "magnetic_order": "ferromagnetic", "kind_of_order_is_decided_in_this_method": false}, "notes_on_the_results": {"notes": ["Every transition is moved up by 1.95 eV, which makes the least direct gap 2.87 eV, as in HSE06. The band gap in HSE06 is 2.75 eV, and without phonons nothing is absorbed between the two.", "The transition across r²SCAN+rVV10's least direct gap, at M, is weak: its Kane energy 2|p|²/m is 0.03 eV, as a mean over polarisations (0.01 across c and 0.05 along c). That is summed over the 4 transitions within about 0.03 eV of the lowest. No transition at that point up to 3.0 eV higher has a mean Kane energy of 1 eV.", "The polarisations' onsets lie close together: their spread, from where one reaches 1 per μm to where all do, is 0.02 eV.", "Up to 10 eV, the mean ε₂, smoothed by 0.1 eV, has peaks of 1.2 at 3.4 eV, 1.2 at 4.0 eV and 7.6 at 7.9 eV.", "Sunlight (AM1.5G) offers 3.5 mA/cm² above the band gap of 2.75 eV, of which a film 500 nm thick on a mirror, with no reflection at its front, absorbs 1.4 by direct transitions. With only the radiative loss of a perfect absorber with that gap, a film's efficiency would be 3.1%. That is as uncertain as the absorption near the edge.", "The shift exceeds the gap that it corrects, so the strength of the absorption near the edge is uncertain. Where that absorption is strong, the index is uncertain too, even at long wavelengths. In a magnet one shift for all transitions is crude, and those within an ion's own shell, which colour many such crystals, are missing. Local fields would lower the index and the absorption most for light polarised perpendicular to its layers. In our tests on four layered semiconductors, that index less the one within the layers was 0.2 to 0.6 too high, so a large birefringence may be half the real one, and a small one many times too small or of the wrong sign. If p, d or f levels of I form a band edge, spin–orbit coupling mixes them, which can brighten a weak or forbidden transition, though not one that parity forbids. r²SCAN+rVV10 misplaces the f levels of Eu, so the transitions from or to them are unreliable.", "Spin–orbit coupling, which is left out, narrows the band gap by an estimated 0.27 eV, and may move the onsets by as much. The Abbe number would be lower, with the edge so near to blue light.", "The remaining notes are on the crystal's structure and ground state.", "The magnetic order is undecided, since the lowest states are too close to rank with confidence.", "The gap depends on the order: in r²SCAN+rVV10 and on the same k-points, another state, with opposed spins and no net moment, has a gap that is 0.21 eV wider."]}, "run_times": {"this_property": ["HSE06 single point with band energies (6 atoms, 75 k-points, bands at 7 k-points, spin-polarised): 34 s on 16 vCPUs (Intel Xeon).", "r²SCAN+rVV10 single point with independent-particle optics (6 atoms, 288 k-points, 144-point k-mesh for the optics, 81 bands, k·p interpolation between the k-points, spin-polarised): 1.8 min on 4 vCPUs (Intel Xeon).", "r²SCAN+rVV10 single point with independent-particle optics (6 atoms, 288 k-points, 1 k-point for the optics, 27 empty bands, spin-polarised): 2.0 min on 4 vCPUs (Intel Xeon).", "Together these used 24 vCPU-minutes."]}}